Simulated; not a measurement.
{"formula": "Na5V2N5", "space_group": "C2/m", "property": "refractive index and optical absorption", "method": {"name": "r²SCAN by independent particles, moved to HSE06's gap, without excitons, local fields, phonons or spin–orbit coupling", "program": "dft", "known_error": "In our tests on 54 crystals with direct gaps over 1.2 eV, it missed the refractive index measured below the gap by 3% on average, while Abbe numbers were about a quarter too high, and absorption near the edge was often only half the measured."}, "notes": ["The onsets share the error of HSE06's gap. In our tests on 150 semiconductors to which it gave 1 to 4 eV, HSE06 missed the measured gap by 0.3 eV on average, and was up to about 1 eV too narrow in ionic ones.", "Coordinates of k are in the reciprocal axes of the conventional cell.", "The remaining notes are on the crystal's structure and ground state.", "The gap in r²SCAN is typically 20 to 30% too narrow, by our tests."], "caution": "Some of these results are doubtful; see the notes after them.", "values": {"refractive_index_at_long_wavelengths": 2.42, "electronic_permittivity": 5.84, "refractive_index_at_589_nm": 2.66, "refractive_index_at_589_nm_by_polarisation": {"along a": 2.38, "along b": 2.73, "perpendicular to the ab plane": 2.85}, "birefringence_at_long_wavelengths": 0.329, "birefringence_at_589_nm": 0.473, "abbe_number": null, "onset_of_direct_absorption_at_1_per_μm_eV": 2.89, "onset_above_band_gap_eV": 0.35, "onset_of_direct_absorption_at_10_per_μm_eV": 2.97, "direct_absorption_at_589_nm_per_μm": 0, "efficiency_of_an_ideal_solar_cell_0.5_μm_thick_by_direct_absorption_percent": 5.0}, "structure": {"cell": {"a": 11.066, "b": 3.188, "c": 8.768, "beta": 105.04}, "sites": [["Na", "2a", 0, 0, 0], ["Na", "4i", 0.166, 0, 0.586], ["Na", "4i", 0.2662, 0, 0.8748], ["V", "4i", 0.467, 0, 0.6964], ["N", "2d", 0, 0.5, 0.5], ["N", "4i", 0.1248, 0, 0.2904], ["N", "4i", 0.4002, 0, 0.154]], "relaxed_in": "r²SCAN", "starting_structure": "a calculated one from the Alexandria database"}, "ground_state": {"method": "r²SCAN", "program": "dft", "energy_above_hull_meV_per_atom": 0, "magnetic_order": "none"}, "notes_on_the_results": {"notes": ["Every transition is moved up by 0.77 eV, which makes the least direct gap 2.89 eV, as in HSE06. The band gap in HSE06 is 2.54 eV, and without phonons nothing is absorbed between the two.", "The transition across r²SCAN's least direct gap, at a point near k = (0.82, 0.35, 0.01), is weak: its Kane energy 2|p|²/m is 0.09 eV, as a mean over polarisations. The first transition at that point whose mean Kane energy is 1 eV or more lies 2.96 eV higher. But absorption is strong just above that gap, so the transition across the least direct gap doesn't describe the edge.", "The polarisations' onsets lie close together: their spread, from where one reaches 1 per μm to where all do, is 0.07 eV.", "Up to 10 eV, the mean ε₂, smoothed by 0.1 eV, has peaks of 8.0 at 3.6 eV, 6.7 at 5.0 eV, 6.4 at 6.3 eV and 6.0 at 7.2 eV.", "The mean index rises by 0.2793 from 656 to 486 nm, for an Abbe number of 6.0, which doesn't count, since with phonons the crystal would absorb some of that light across its indirect gap.", "Sunlight (AM1.5G) offers 5.8 mA/cm² above the band gap of 2.54 eV, of which a film 500 nm thick on a mirror, with no reflection at its front, absorbs 2.5 by direct transitions. With only the radiative loss of a perfect absorber with that gap, a film's efficiency would be 5.0%. With so indirect a gap a real film also absorbs with a phonon's help, as silicon does, and could be far more efficient."]}, "run_times": {"this_property": ["HSE06 single point with band energies (12 atoms, 80 k-points, bands at 6 k-points): 18 s on 16 vCPUs (AMD EPYC).", "r²SCAN single point with independent-particle optics (12 atoms, 120 k-points, 60-point k-mesh for the optics, 92 bands, k·p interpolation between the k-points): 38 s on 4 vCPUs (AMD EPYC).", "r²SCAN single point with independent-particle optics (12 atoms, 120 k-points, 1 k-point for the optics, 28 empty bands): 14 s on 4 vCPUs (AMD EPYC).", "Together these used 8.3 vCPU-minutes."]}}